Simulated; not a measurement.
{"formula": "Li2PbO3", "space_group": "C2/c", "property": "refractive index and optical absorption", "method": {"name": "r²SCAN by independent particles, moved to HSE06's gap, without excitons, local fields, phonons or spin–orbit coupling", "program": "dft", "known_error": "In our tests on 54 crystals with direct gaps over 1.2 eV, it missed the refractive index measured below the gap by 3% on average, while Abbe numbers were about a quarter too high, and absorption near the edge was often only half the measured."}, "notes": ["If p, d or f levels of Pb form a band edge, spin–orbit coupling mixes them, which can brighten a weak or forbidden transition, though not one that parity forbids, and can shrink the spread between polarisations.", "The onsets share the error of HSE06's gap. In our tests on 150 semiconductors to which it gave 1 to 4 eV, HSE06 missed the measured gap by 0.3 eV on average, and was up to about 1 eV too narrow in ionic ones.", "The remaining notes are on the crystal's structure and ground state.", "The gap in r²SCAN is typically 20 to 30% too narrow, by our tests."], "caution": "The crystal's structure or ground state is in some doubt; see the notes after the results.", "values": {"refractive_index_at_long_wavelengths": 2.14, "electronic_permittivity": 4.56, "refractive_index_at_589_nm": 2.26, "refractive_index_at_589_nm_by_polarisation": {"along b": 2.24, "at 5° from a": 2.26, "nearly perpendicular to the ab plane": 2.28}, "birefringence_at_long_wavelengths": 0.038, "birefringence_at_589_nm": 0.043, "abbe_number": null, "onset_of_direct_absorption_at_1_per_μm_eV": 2.85, "onset_above_band_gap_eV": 0.55, "onset_of_direct_absorption_at_10_per_μm_eV": 3.21, "direct_absorption_at_589_nm_per_μm": 0, "efficiency_of_an_ideal_solar_cell_0.5_μm_thick_by_direct_absorption_percent": 5.5}, "structure": {"cell": {"a": 5.398, "b": 9.28, "c": 5.464, "beta": 110.57}, "sites": [["Li", "4e", 0, 0.2425, 0.25], ["Li", "4e", 0, 0.9194, 0.25], ["Pb", "4e", 0, 0.5895, 0.25], ["O", "4c", 0.25, 0.25, 0], ["O", "8f", 0.2427, 0.4205, 0.5098]], "relaxed_in": "r²SCAN", "starting_structure": "a calculated one from the Materials Project"}, "ground_state": {"method": "r²SCAN", "program": "dft", "energy_above_hull_meV_per_atom": 0, "magnetic_order": "none"}, "notes_on_the_results": {"notes": ["Every transition is moved up by 0.80 eV, which makes the least direct gap 2.48 eV, as in HSE06. The band gap in HSE06 is 2.29 eV, and without phonons nothing is absorbed between the two.", "The transition across r²SCAN's least direct gap, at Γ, is weak: its Kane energy 2|p|²/m is 0.02 eV, as a mean over polarisations. The first transition at that point whose mean Kane energy is 1 eV or more lies 0.39 eV higher.", "Direct absorption that is under 1 per μm, but can still matter in a thick piece, begins at the least direct gap of 2.48 eV.", "Some polarisation reaches 1 per μm at 2.79 eV, and at 2.91 eV all of them do, a spread of 0.12 eV. The first polarisation lies nearly perpendicular to the bc plane and the last nearly perpendicular to the ab plane, 55° apart.", "Up to 9 eV, the mean ε₂, smoothed, has peaks of 3.4 at 3.9 eV and 4.5 at 5.7 eV.", "The mean index rises by 0.1322 from 656 to 486 nm, for an Abbe number of 9.5, which doesn't count, since the crystal absorbs at or near those wavelengths.", "Sunlight (AM1.5G) offers 9.1 mA/cm² above the band gap of 2.29 eV, of which a film 500 nm thick on a mirror, with no reflection at its front, absorbs 3.1 by direct transitions. With only the radiative loss of a perfect absorber with that gap, a film's efficiency would be 5.5%.", "The remaining notes are on the crystal's structure and ground state.", "Learned potentials relaxed some other structures of this formula and put them higher, and DFT didn't calculate them, so one may still be lower."]}, "run_times": {"this_property": ["HSE06 single point with band energies (12 atoms, 84 k-points, bands at 6 k-points): 23 s on 16 vCPUs (AMD EPYC).", "r²SCAN single point with independent-particle optics, 2 runs (12 atoms, 135 k-points): 14 s (1 k-point for the optics, 17 empty bands) and 4.8 min (31 empty bands) on 4 vCPUs (AMD EPYC).", "Together these used 26 vCPU-minutes."]}}